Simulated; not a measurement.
{"formula": "Co3(C2O4)(SeO3)2", "space_group": "C2/m", "property": "Bader charges", "method": {"name": "r²SCAN+U (U = 2.3 eV on Co), with Bader's analysis of the density", "program": "our DFT code", "known_error": "In our tests on over 100 crystals, our DFT code's and VASP's mean charges of an element differed by 0.01 e in the median, and by about 0.3 e at most, in perchlorates, where our DFT code's match a calculation with all the electrons."}, "notes": ["Sites are numbered by element in the order of the structure's list, and are given only where an element's atoms differ by 0.05 e or more.", "A Bader charge is not an oxidation state: in a salt it's usually smaller, and in an alloy it also counts how the atoms share the space.", "Our own script averages the atoms' charges, and gives any maximum of the density on a bond between two like atoms of a non-metal or metalloid to those atoms.", "The remaining notes are on the crystal's structure and ground state.", "In our tests on oxides, the gap in r²SCAN with a U missed measured ones by 0.5 eV on average, and was about as often too wide as too narrow.", "r²SCAN+U can choose the wrong magnetic order, or give one to a crystal that really has none."], "structure": {"cell": {"a": 9.212, "b": 6.532, "c": 7.818, "beta": 117.24}, "sites": [["Co", "2a", 0, 0, 0], ["Co", "4i", 0.3085, 0, 0.8186], ["C", "4i", 0.043, 0, 0.4345], ["Se", "4i", 0.3414, 0, 0.2575], ["O", "4i", 0.0508, 0, 0.7444], ["O", "4i", 0.1953, 0, 0.5161], ["O", "4i", 0.4418, 0, 0.1219], ["O", "8j", 0.197, 0.1882, 0.1527]], "relaxed_in": "r²SCAN+U (U = 2.3 eV on Co)", "starting_structure": "a calculated one from the Materials Project"}, "values": {"mean_charges_e": {"Co": 1.48, "C": 1.73, "Se": 2.05, "O": -1.2}, "charges_of_unlike_sites_e": {"O1": -1.26, "O2": -1.24, "O3": -1.16, "O4": -1.16}, "mean_basin_volumes_Å3": {"Co": 9.6, "C": 5.3, "Se": 16.2, "O": 13.7}}, "ground_state": {"method": "r²SCAN+U", "program": "our DFT code", "energy_above_hull_meV_per_atom": 102, "magnetic_order": "antiferromagnetic"}, "run_times": {"this_property": ["Our DFT code, r²SCAN+U single point with Bader charges (34 atoms, 96 k-points, spin-polarised): 2.0 min on 16 vCPUs (AMD EPYC)."]}}